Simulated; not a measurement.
{"formula": "La2RhIr3Ga4", "space_group": "P-4m2", "property": "orbital make-up of the electronic states", "method": {"name": "r²SCAN, with Löwdin's projections of the states", "program": "our DFT code", "known_error": "In our tests on 61 crystals, our DFT code and VASP agreed within 0.05 eV on a centre and 1 point on a share nine times in ten, but another choice of orbitals often changes a share by 10 to 60% of itself, and typically moves a centre by 0.1 eV, or by 0.3 for an early metal's d and 0.7 for a metal's p."}, "notes": ["Our DFT code projects the states on free atoms' orbitals, made orthogonal by Löwdin's method, and our own script averages over energy, so counts and shares are approximate.", "A shell's centre is the mean energy of the middle 80% of its filled states, over all its element's atoms, and its marks are the means around their 10% and 90% points. Its count includes its share of the bonds, so a formally empty shell has one too.", "Energies are from the Fermi level, and states are counted down to −12 eV, or −17 for La 5d, Ga 4s and Ga 4p. A shell may have gaps between its marks, so its centre is a mean and needn't be a level. Weight in a distant band can pull a mark far out, and the centre too.", "Densities of states are of both spins, and are converged to about 5%, except beside narrow peaks and in dips. Those at the Fermi level are averaged over about 0.1 eV, so beside a steep edge they take in its tail.", "The rest of the states lies in shells that aren't named, such as most elements' outer s, or in no orbital, as between the atoms. Most metals' empty p shells aren't projected on, so their neighbours' counts and shares take in part of that weight.", "The d shell of La is wide enough to take in part of the neighbours' states, so its weight in the filled states and at the Fermi level can be too high.", "The f shell of La is empty in the free atom, so its count is mixed in from other states, and its weight in the filled states and at the Fermi level depends much on the projection.", "These states are calculated without spin–orbit coupling, which would split Ir 5d."], "values": {"filled_shells": {"La 5d": {"electrons_per_atom": 1.9, "centre_eV": -2.97, "lower_mark_eV": -7.1, "upper_mark_eV": -0.5}, "La 4f": {"electrons_per_atom": 0.2, "centre_eV": -1.99, "lower_mark_eV": -4.5, "upper_mark_eV": -0.3}, "Rh 4d": {"electrons_per_atom": 8.4, "centre_eV": -2.48, "lower_mark_eV": -4.4, "upper_mark_eV": -1.3}, "Ir 5d": {"electrons_per_atom": 8.1, "centre_eV": -2.6, "lower_mark_eV": -4.5, "upper_mark_eV": -1.3}, "Ga 4s": {"electrons_per_atom": 1.1, "centre_eV": -6.99, "lower_mark_eV": -8.7, "upper_mark_eV": -2.6}, "Ga 4p": {"electrons_per_atom": 2.0, "centre_eV": -3.31, "lower_mark_eV": -6.5, "upper_mark_eV": -0.7}}, "states_at_the_fermi_level_per_eV_per_atom": 0.41, "mean_states_per_eV_per_atom_in_ranges_from_the_fermi_level": {"−1.5 to 0 eV": 0.53, "−0.3 to 0 eV": 0.46, "0 to 0.3 eV": 0.49, "0 to 1.5 eV": 0.57}, "shares_at_the_fermi_level_percent": {"Ga 4p": 30, "Ir 5d": 28, "La 5d": 21, "Ga 4s": 5, "Rh 4d": 5, "La 4f": 3, "the rest": 7}, "states_at_the_fermi_level_per_eV_per_atom_of_its_element": {"La 5d": 0.44, "La 4f": 0.068, "Rh 4d": 0.19, "Ir 5d": 0.39, "Ga 4s": 0.054, "Ga 4p": 0.31}}, "structure": {"cell": {"a": 4.321, "c": 10.127}, "sites": [["La", "2g", 0, 0.5, 0.2403], ["Rh", "1a", 0, 0, 0], ["Ir", "1b", 0.5, 0.5, 0], ["Ir", "2g", 0, 0.5, 0.6302], ["Ga", "1c", 0.5, 0.5, 0.5], ["Ga", "1d", 0, 0, 0.5], ["Ga", "2g", 0, 0.5, 0.8782]], "relaxed_in": "r²SCAN", "starting_structure": "a calculated one from the Alexandria database"}, "ground_state": {"method": "r²SCAN", "program": "our DFT code", "energy_above_hull_meV_per_atom": 0, "magnetic_order": "none"}, "notes_on_the_results": {"notes": ["Within 1.5 eV of the Fermi level the density of states, per eV and atom and averaged over about 0.1 eV, is highest (0.97) at the lower end of that range. Within 1.5 eV of the Fermi level it is lowest (0.31) at −0.70 eV."]}, "run_times": {"this_property": ["Our DFT code, r²SCAN single point with density of states (10 atoms, 256 k-points, 1,575-point k-mesh for the density of states): 27 s on 16 vCPUs (AMD EPYC)."]}}